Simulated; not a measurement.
{"formula": "TiCr3Ge2C2", "space_group": "P3m1", "property": "magnetic moments under pressure", "method": {"name": "r²SCAN, from cells of slightly less and more volume with the shape and atoms relaxed, at 0 K", "program": "dft", "known_error": "In our tests of r²SCAN on three strongly magnetic metals, the net moment's fall with pressure was within 12% of the measured one in two of them, but three times too small in YFe₂, and in 29 crystals whose d ln m/d ln V was 1 or more, another meta-GGA found no magnetic order in half, and typically differed by a factor of two in the rest."}, "notes": ["The remaining notes are on the crystal's structure and ground state.", "r²SCAN puts the magnetic metals Cr, Fe and Co too low in energy beside many of their compounds, so one that has been made can seem unstable, most of all where that element is among its competing phases.", "r²SCAN can give a metal moments that are too large, or that the real one lacks, and can choose the wrong order."], "values": {"log_moment_slope_with_log_volume": null, "hydrostatic_bulk_modulus_GPa": null}, "structure": {"cell": {"a": 3.037, "c": 12.308}, "sites": [["Ti", "1a", 0, 0, 0], ["Cr", "1a", 0, 0, 0.3326], ["Cr", "1b", "1/3", "2/3", 0.4979], ["Cr", "1b", "1/3", "2/3", 0.822], ["Ge", "1a", 0, 0, 0.6603], ["Ge", "1b", "1/3", "2/3", 0.1687], ["C", "1c", "2/3", "1/3", 0.4158], ["C", "1c", "2/3", "1/3", 0.9021]], "relaxed_in": "r²SCAN", "starting_structure": "a calculated one, made by putting other elements into a structure from the Materials Project or the Crystallography Open Database and relaxing it with the learned potential PET-OMat"}, "ground_state": {"method": "r²SCAN", "program": "dft", "energy_above_hull_meV_per_atom": 15, "magnetic_order": "ferrimagnetic"}, "notes_on_the_results": {"notes": ["Under pressure the stress doesn't follow the strain smoothly, as happens near a transition, so the numbers that follow may be far off, and don't count as results. With 2% less and more volume (steps of 0.02 in ln V), and the shape and atoms relaxed, in the same magnetic order, the pressure changes by +1.16 and −2.60 GPa, which is a bulk modulus of 94.2 GPa. Each 1% of volume changes a by 0.34% and c by 0.32%. The integral of the spin density's size, which is 0.98 μB per atom, changes by −10.27% when squeezed and by +2.96% when stretched. Those make no single slope, as where the spin state changes. The squeezed side alone gives a d ln m/d ln V of 5.13 and the stretched side 1.48, and neither counts as a result."]}, "run_times": {"this_property": ["r²SCAN relaxation in a fixed cell, 7 runs (8 atoms, 972 k-points, spin-polarised): from 24 s (3 steps) to 97 s (12 steps) on 16 vCPUs (AMD EPYC), summing to 5.3 min."]}}